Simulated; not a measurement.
{"formula": "Ba3NF3", "space_group": "P2_1/m", "property": "effective masses", "method": {"name": "r²SCAN without spin–orbit coupling or phonons, as the bare bands' conductivity masses, averaged over each edge's carriers at 300 K", "program": "The DFT code and BoltzTraP2 26.3.1", "known_error": "We have no test on bands as narrow as its holes', whose masses depend strongly on the functional, and whose real carriers often hop as small polarons, while in our tests the electrons' masses of 12 semiconductors were 8% off HSE06's."}, "notes": ["A carrier's mass is the harmonic mean over directions.", "The distance to the next band is the least at one k-point, among the states within 0.1 eV of the edge.", "Values are capped at 50 mₑ. A heavier mass is only rough, and the interpolation's noise can make it far too light.", "Coordinates of k are in the reciprocal axes of the conventional cell.", "The remaining notes are on the crystal's structure and ground state.", "The gap in r²SCAN is typically 20 to 30% too narrow, by our tests."], "structure": {"cell": {"a": 7.602, "b": 4.052, "c": 10.602, "beta": 102.14}, "sites": [["Ba", "2e", 0.0831, 0.25, 0.3677], ["Ba", "2e", 0.2247, 0.25, 0.9244], ["Ba", "2e", 0.5933, 0.25, 0.3453], ["N", "2e", 0.1675, 0.25, 0.657], ["F", "2e", 0.0103, 0.25, 0.108], ["F", "2e", 0.5544, 0.25, 0.0977], ["F", "2e", 0.6478, 0.25, 0.6053]], "relaxed_in": "r²SCAN", "starting_structure": "a calculated one from the Alexandria database"}, "values": {"electron_mass_mₑ": 0.71, "electron_masses_by_direction_mₑ": {"along a": 0.43, "along b": 0.54, "normal to the ab plane": 14}, "electron_density_of_states_mass_mₑ": 1.4, "effective_density_of_conduction_states_at_300_K_per_cm3": 4.3e+19, "conduction_bottom_at": "zone-boundary point k = (0, 0, 0.5)", "distance_to_the_next_conduction_band_eV": 0.04, "hole_mass_mₑ": 4.5, "hole_masses_by_direction_mₑ": {"along b": 1.9, "along a": 7.9, "normal to the ab plane": "over 50"}, "hole_density_of_states_mass_mₑ": 8.2, "effective_density_of_valence_states_at_300_K_per_cm3": 5.9e+20, "valence_top_at": "zone-boundary point k = (0, 0.5, 0.5)", "distance_to_the_next_valence_band_eV": 0.0}, "ground_state": {"method": "r²SCAN", "program": "dft", "energy_above_hull_meV_per_atom": 41, "magnetic_order": "none"}, "notes_on_the_results": {"notes": ["Holes, whose edge lies at the zone-boundary point k = (0, 0.5, 0.5): 1.87 mₑ along b, 7.86 along a and 1900 normal to the ab plane, with a harmonic mean of 4.53. Their density-of-states mass, with all bands and valleys, is 8.18 mₑ. Two bands meet at the edge."]}, "run_times": {"this_property": ["r²SCAN single point with band energies, 6 runs (14 atoms, 30 k-points): from 7 s (bands at 52 k-points) to 30 s (bands at 263 k-points) on 16 vCPUs (AMD EPYC), summing to 2.2 min.", "r²SCAN single point with band energies (14 atoms, 30 k-points, bands at 2 k-points): 10 s on 4 vCPUs (AMD EPYC).", "BoltzTraP2, band interpolation and Boltzmann transport (14 atoms, 7 bands, 713 irreducible k-points): 49 s on 4 vCPUs (AMD EPYC).", "Together these used 39 vCPU-minutes."]}}